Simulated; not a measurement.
{"what": "The passage of one F atom through monolayer 1H-WSe₂ with no defect.", "series": ["Non-metal atoms through monolayer 1H-WSe₂ with no defect (the atom changes)", "F atoms through openings in monolayer 1H-WSe₂ (the opening changes)", "F atoms through sheets with no defect (the sheet changes)"], "method": "Plane-wave PAW DFT in VASP 6.6.1, with Gaussian smearing of 0.01 eV, and a correction of the energy for the cell's dipole. Structures, and every value that names no other method, are from r²SCAN+rVV10 on Γ alone, at its own lattice constant. Structures, paths and vibrations are on quicker settings (450 eV, coarser grids and softer datasets), and the values under energies are single points at 500 eV. At each minimum and top the next lower total moment was tried too. So was the next higher, if the free guest and the empty sheet have that much, if moments were opposed, or if the gap for turning a spin was under 1.2 eV. Where a low-lying state had two or more unpaired electrons on separate atoms, one start with those opposed was tried as well. The values of HSE06+D3(BJ), rev-vdW-DF2, RPBE+D3(0) are single points at those structures, from r²SCAN+rVV10's lowest spin state and any of another total within 0.4 eV, and not their own minima or saddles. D3 is added by the library dftd3, with no three-body term. Each value under energies includes the change that r²SCAN+rVV10 gave on a shifted 2×2 k-mesh. The periodic cell is neutral, with one guest, and the sheet free-standing, with no substrate or field. Spin is collinear, with no spin–orbit coupling. Energies are static, with no zero-point or thermal terms, except where they say so.", "search": "The learned potential PET-MAD-S 1.6 proposed the structures: it dropped the atom on up to ten spots of each face (or of one, where they're alike) and put it at 16 random places in the sheet, all within 2.5 Å of the cell's middle, and relaxed 2 ways through, of which 1 had its minima relaxed in DFT. The minima and tops given here were then relaxed in r²SCAN+rVV10, with every atom free and the cell fixed, by our own optimiser. A hop's images were roughly relaxed across it, each with a spring to its proposed place, and its saddle was then converged with no spring. A saddle's order was tested only in the guest's own vibrations. The atom was also dropped on any of the usual sites that those lacked in r²SCAN+rVV10 itself, and straight over the potential's best landing if that lay within the sheet and no other drop had reached it. The path is the lowest over all those hops, which may be joined through copies by symmetry. Hops that looked far lower than the highest weren't climbed. No path was tried on which the atom stays behind in place of one of the sheet's, or carries one away, so a lower route may exist.", "lab_check": "This kind missed its only measured barrier: r²SCAN+rVV10 gives 4.2 eV for H through flat graphene, four times the 1.0 eV that one lab infers for it (Sun et al., arXiv:1912.09220), perhaps of another process. H's binding to graphene is within 3% of a value inferred from its lifetime on graphite, and Si's bond in graphene's vacancy within 4% of its imaged length. Six of seven observed sites or moments are right. The exception is H on h-BN, which is seen on B in a thin film, and here rests unbonded. Nothing is checked for the chalcogenides, or for a barrier at a defect.", "known_errors": "The search can miss a lower path or minimum. Two random cases that were searched again, harder and from another seed, gave the same within 1 meV, which is too few to say how often. The cell's size is still untested for atoms. The other functionals are at the main one's lattice constant, so part of their spread is strain. In graphene and h-BN, RPBE gains about 0.8 eV for each Å by which the sheet's bonds lengthen in all, which can be most of a low barrier, and rev-vdW-DF2 a third of that. ", "definitions": "A minimum counts if the guest has pulled none of the sheet's atoms from its place, or else only where no other was found. A landing is the lowest such one that an atom dropped from that side relaxed into, which can lie within the sheet, or any lower one on the paths at over 2.2 Å from the middle on that side, if the way from there has the same top. A barrier is the path's top over that landing, so it leaves out the energy to get away again afterwards. The binding energy is the free atom's and the empty sheet's, less that of the deepest minimum that counts, which needn't lie on the path. A height is over the sheet's middle plane, as that lies about the atom.", "empty_sheet": {"cell": "W27Se54", "lattice_constant_A": 3.304, "faces_are_alike": true, "widest_straight_channel_radius_to_the_nuclei_A": 1.91, "cell_moment_muB": 0, "gap_between_the_cells_levels_at_Γ_eV": {"r²SCAN+rVV10": 1.68, "HSE06+D3(BJ)": 2.03}}, "free_atom_moment_muB": {"r²SCAN+rVV10": 1.0, "HSE06+D3(BJ)": 1.0, "rev-vdW-DF2": 1.0, "RPBE+D3(0)": 1.0}, "outcome": "In r²SCAN+rVV10 the top lies 1.6 eV over the free atom, so a landed atom leaves the sheet more easily than it passes, unless leaving has as high a barrier, which wasn't calculated.", "energies": {"barrier_from_above_eV": {"r²SCAN+rVV10": 3.08, "HSE06+D3(BJ)": 3.15, "rev-vdW-DF2": 3.02, "RPBE+D3(0)": 3.44}, "binding_energy_eV": {"r²SCAN+rVV10": 1.52, "HSE06+D3(BJ)": 1.25, "rev-vdW-DF2": 1.94, "RPBE+D3(0)": 1.67}, "top_over_the_free_atom_eV": {"r²SCAN+rVV10": 1.55, "HSE06+D3(BJ)": 1.9, "rev-vdW-DF2": 1.07, "RPBE+D3(0)": 1.77}, "deepest_minimum_over_half_a_molecule_of_F₂_eV": {"r²SCAN+rVV10": -0.68, "HSE06+D3(BJ)": -0.5, "rev-vdW-DF2": -0.77, "RPBE+D3(0)": -0.69}, "top_over_half_a_molecule_of_F₂_eV": {"r²SCAN+rVV10": 2.4, "HSE06+D3(BJ)": 2.66, "rev-vdW-DF2": 2.25, "RPBE+D3(0)": 2.75}}, "agreement": {"barrier_from_above": "The 4 functionals span 0.42 eV (14% of r²SCAN+rVV10's value), and agree on the sign.", "binding_energy": "The 4 functionals span 0.69 eV (45% of r²SCAN+rVV10's value), and agree on the sign.", "top_over_the_free_atom": "The 4 functionals span 0.83 eV (54% of r²SCAN+rVV10's value), and agree on the sign."}, "the_guest's_vibrations_per_cm": {"about": "Harmonic, and negative where imaginary. The sheet is held still, so the top's lowest, which is taken as the one along the path, can be real. Those under about 100, or 200 for H, are within the noise.", "at_the_landing_from_above": [57, 88, 277], "at_the_top": [-227, 324, 335]}, "what_zero_point_energy_would_add_to_the_barrier_eV": 0.01, "rates": {"about": "Passages a second of an atom at the upper landing, by harmonic transition-state theory with no tunnelling: the prefactor times exp(−barrier/kT). The prefactor has only the guest's own vibrations and zero-point energy, with the sheet held still and soft or imaginary modes taken as at least 50 cm⁻¹, so it's rough, by a factor of ten or more. It leaves out getting away on the far side, and the atom's leaving, pairing or etching the sheet by easier ways.", "at_25_C": {"log10_of_the_prefactor_per_s": 11.5, "log10_of_the_rate_per_s": {"r²SCAN+rVV10": -40.5, "HSE06+D3(BJ)": -41.7, "rev-vdW-DF2": -39.5, "RPBE+D3(0)": -46.6}, "spread_in_decades": 7.1}, "at_400_C": {"log10_of_the_prefactor_per_s": 11.6, "log10_of_the_rate_per_s": {"r²SCAN+rVV10": -11.5, "HSE06+D3(BJ)": -12.0, "rev-vdW-DF2": -11.0, "RPBE+D3(0)": -14.2}, "spread_in_decades": 3.1}}, "landing_from_above": {"height_A": 3.42, "nearest_neighbours_A": {"Se": [2.03]}, "moment_in_the_guest's_paw_sphere_muB": 0.27, "guest_bader_charge_e": -0.59, "largest_move_of_a_sheet_atom_A": 0.03, "cell_moment_muB": {"r²SCAN+rVV10": 1.0, "HSE06+D3(BJ)": 1.0, "rev-vdW-DF2": 1.0, "RPBE+D3(0)": 1.0}, "gap_between_the_cells_levels_at_Γ_eV": {"r²SCAN+rVV10": 0.5, "HSE06+D3(BJ)": 0.91}}, "top_of_the_path": {"height_A": 1.56, "nearest_neighbours_A": {"Se": [2.27, 2.27, 2.28], "W": [2.46, 2.47, 2.48]}, "moment_in_the_guest's_paw_sphere_muB": 0.08, "guest_bader_charge_e": -0.77, "largest_move_of_a_sheet_atom_A": 0.38, "cell_moment_muB": {"r²SCAN+rVV10": 1.0, "HSE06+D3(BJ)": 1.0, "rev-vdW-DF2": 1.0, "RPBE+D3(0)": 1.0}, "gap_between_the_cells_levels_at_Γ_eV": {"r²SCAN+rVV10": 0.38, "HSE06+D3(BJ)": 0.77}, "energy_of_deforming_the_sheet_alone_eV": 1.78}, "path": {"about": "From above to below, in r²SCAN+rVV10 on the quicker settings and the coarser mesh. Energies count from the landing from above, and the images' include the smearing's entropy. Images are only roughly relaxed, on springs, and can lie a few per cent over a saddle. Of two humps in a hop that mirror each other only one was climbed.", "steps": [{"minimum_eV": 0.0, "height_A": 3.42, "nearest_neighbours_A": {"Se": [2.03]}}, {"hop": "not climbed, as it looked far lower than the highest"}, {"minimum_eV": 0.12, "height_A": 3.33, "nearest_neighbours_A": {"Se": [2.5, 2.51, 2.53]}}, {"hop": "climbed", "top_eV": 3.02, "images_height_A": [3.33, 2.85, 2.39, 1.91, 1.56, 0.91, 0.4, -0.0], "images_eV": [0.12, 0.53, 1.67, 2.73, 3.02, 2.14, 1.14, 0.79], "images_cell_moment_muB": [1.0, 1.0, 1.0, 1.0, 1.0, 1.0, 1.0, 1.0]}, {"minimum_eV": 0.79, "height_A": -0.0, "nearest_neighbours_A": {"W": [2.09, 2.09, 2.09]}}, {"hop": "a copy of another by symmetry", "top_eV": 3.02, "images_height_A": [0.0, -0.4, -0.91, -1.56, -1.91, -2.39, -2.85, -3.33], "images_eV": [0.79, 1.14, 2.14, 3.02, 2.73, 1.67, 0.53, 0.12], "images_cell_moment_muB": [1.0, 1.0, 1.0, 1.0, 1.0, 1.0, 1.0, 1.0]}, {"minimum_eV": 0.12, "height_A": -3.33, "nearest_neighbours_A": {"Se": [2.5, 2.51, 2.53]}}, {"hop": "not climbed, as it looked far lower than the highest"}, {"minimum_eV": 0.0, "height_A": -3.42, "nearest_neighbours_A": {"Se": [2.03]}}]}, "structures": {"about": "Cartesian positions in Å, from r²SCAN+rVV10, of the guest and then of 24 of the sheet's atoms about its way.", "cell": [[14.869, 8.585, 0.0], [-14.869, 8.585, 0.0], [0.0, 0.0, 17.0]], "empty": ["W 4.96 -0.95 0.00", "W 3.30 1.91 0.00", "W 0.00 1.91 0.00", "Se 1.65 0.95 1.66", "Se 1.65 0.95 -1.66", "Se 0.00 3.82 1.66", "Se 0.00 3.82 -1.66", "Se -1.65 -4.77 1.66", "Se -1.65 -4.77 -1.66", "W 0.00 -3.82 0.00", "Se 1.65 -4.77 1.66", "Se 1.65 -4.77 -1.66", "W -1.65 -0.95 0.00", "Se 0.00 -1.91 1.66", "Se 0.00 -1.91 -1.66", "W 3.30 -3.82 0.00", "W 1.65 -0.95 0.00", "Se 3.30 -1.91 1.66", "Se 3.30 -1.91 -1.66", "Se -3.30 -1.91 1.66", "Se -3.30 -1.91 -1.66", "W -3.30 1.91 0.00", "Se -1.65 0.95 1.66", "Se -1.65 0.95 -1.66"], "landing_from_above": ["F 0.89 -2.38 3.43", "W 4.96 -0.96 0.00", "W 3.30 1.91 0.01", "W 0.00 1.90 0.00", "Se 1.65 0.96 1.67", "Se 1.65 0.95 -1.65", "Se 0.00 3.82 1.66", "Se 0.00 3.81 -1.66", "Se -1.66 -4.77 1.68", "Se -1.65 -4.77 -1.65", "W 0.01 -3.82 0.02", "Se 1.66 -4.78 1.68", "Se 1.65 -4.77 -1.66", "W -1.67 -0.94 -0.01", "Se 0.03 -1.92 1.65", "Se 0.00 -1.91 -1.65", "W 3.31 -3.82 0.00", "W 1.66 -0.96 0.01", "Se 3.32 -1.91 1.67", "Se 3.30 -1.91 -1.66", "Se -3.31 -1.90 1.66", "Se -3.31 -1.91 -1.67", "W -3.31 1.91 -0.01", "Se -1.66 0.96 1.66", "Se -1.65 0.96 -1.67"], "top_of_the_path": ["F 0.01 -0.01 1.67", "W 4.95 -0.95 0.02", "W 3.45 2.00 -0.01", "W 0.00 2.00 0.22", "Se 1.97 1.14 1.75", "Se 1.64 0.95 -1.44", "Se 0.00 3.92 1.78", "Se 0.00 3.74 -1.58", "Se -1.68 -4.87 1.66", "Se -1.68 -4.79 -1.70", "W 0.00 -3.99 -0.01", "Se 1.68 -4.87 1.66", "Se 1.68 -4.79 -1.69", "W -1.73 -1.00 0.22", "Se 0.00 -2.28 1.75", "Se 0.00 -1.89 -1.44", "W 3.30 -3.82 0.02", "W 1.73 -1.00 0.22", "Se 3.39 -1.96 1.79", "Se 3.24 -1.87 -1.58", "Se -3.39 -1.96 1.79", "Se -3.24 -1.87 -1.58", "W -3.45 1.99 0.00", "Se -1.96 1.13 1.75", "Se -1.64 0.95 -1.44"]}, "run_times": ["r²SCAN+rVV10 relaxations of the perfect sheet's unit in VASP, at eight lattice constants (3 atoms): 619 s on 32 vCPUs (AMD EPYC).", "r²SCAN+rVV10 relaxation in VASP, with any trials of other spin states, 6 runs (81 to 82 atoms): 376 to 13,444 s each on 32 vCPUs (AMD EPYC, Intel Xeon).", "a search for resting places and paths, by the learned potential PET-MAD-S 1.6 (82 atoms): 467 s on 8 vCPUs (AMD EPYC).", "r²SCAN+rVV10 relaxation of one image across its path, in VASP, 6 runs (82 atoms): 1,701 to 2,953 s each on 16 vCPUs (AMD EPYC).", "r²SCAN+rVV10 search for a saddle in VASP, with the guest's vibrations and any trials of other spin states there (82 atoms): 5,712 s on 32 vCPUs (AMD EPYC).", "single points in VASP, with any trials of other spin states, by r²SCAN+rVV10, rev-vdW-DF2, RPBE+D3(0), 4 runs (1 to 82 atoms): 982 to 13,619 s each on 16 vCPUs (AMD EPYC, Intel Xeon).", "single points in VASP, with any trials of other spin states, by r²SCAN+rVV10, HSE06+D3(BJ), 3 runs (81 to 82 atoms): 2,302 to 8,760 s each on 32 vCPUs (AMD EPYC).", "single points in VASP, with any trials of other spin states, by r²SCAN+rVV10 (81 atoms): 765 s on 16 vCPUs (AMD EPYC).", "the guest's vibrations by finite differences, in r²SCAN+rVV10, in VASP (82 atoms): 3,333 s on 16 vCPUs (Intel Xeon).", "single points of the free guest in VASP, with no result as it ran out of memory: 480 s on 8 vCPUs (AMD EPYC).", "single points in VASP, with any trials of other spin states, by r²SCAN+rVV10, HSE06+D3(BJ), 2 runs (1 to 2 atoms): 289 to 419 s each on 8 vCPUs (AMD EPYC, Intel Xeon).", "single points in VASP, with any trials of other spin states, by r²SCAN+rVV10 (1 atoms): 207 s on 8 vCPUs (AMD EPYC).", "r²SCAN+rVV10 relaxation in VASP, with any trials of other spin states (2 atoms): 161 s on 8 vCPUs (Intel Xeon).", "single points in VASP, with any trials of other spin states, by r²SCAN+rVV10, rev-vdW-DF2, RPBE+D3(0) (2 atoms): 343 s on 8 vCPUs (Intel Xeon)."]}